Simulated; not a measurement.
{"formula": "Cs2GdYO4", "space_group": "P-3m1", "property": "refractive index and optical absorption", "method": {"name": "r²SCAN by independent particles, moved to HSE06's gap, without excitons, local fields, phonons or spin–orbit coupling", "program": "dft", "known_error": "We have no test on magnets, and in our tests on 54 other crystals with direct gaps over 1.2 eV, it missed the refractive index measured below the gap by 3% on average."}, "notes": ["In a magnet one shift for all transitions is crude, and those within an ion's own shell, which colour many such crystals, are missing. r²SCAN misplaces the f levels of Gd, so the transitions from or to them are unreliable.", "The remaining notes are on the crystal's structure and ground state.", "The gap in r²SCAN is typically 20 to 30% too narrow, by our tests.", "r²SCAN can choose the wrong magnetic order, or give one to a crystal that really has none."], "caution": "Some of these results are doubtful; see the notes after them.", "values": {"refractive_index_at_long_wavelengths": 1.92, "electronic_permittivity": 3.7, "refractive_index_at_589_nm": 1.96, "refractive_index_at_589_nm_by_polarisation": {"across c": 1.98, "along c": 1.93}, "birefringence_at_long_wavelengths": 0.048, "birefringence_at_589_nm": 0.048, "abbe_number": 37, "onset_of_direct_absorption_at_1_per_μm_eV": 4.54, "onset_above_band_gap_eV": 0.34, "onset_of_direct_absorption_at_10_per_μm_eV": 5.65, "direct_absorption_at_589_nm_per_μm": 0, "efficiency_of_an_ideal_solar_cell_0.5_μm_thick_by_direct_absorption_percent": 0.0}, "structure": {"cell": {"a": 3.561, "c": 13.677}, "sites": [["Cs", "2d", "1/3", "2/3", 0.2511], ["Gd", "1a", 0, 0, 0], ["Y", "1b", 0, 0, 0.5], ["O", "2d", "1/3", "2/3", 0.5815], ["O", "2d", "1/3", "2/3", 0.9158]], "relaxed_in": "r²SCAN", "starting_structure": "a calculated one from the Open Quantum Materials Database"}, "ground_state": {"method": "r²SCAN", "program": "dft", "energy_above_hull_meV_per_atom": 2, "magnetic_order": "antiferromagnetic"}, "notes_on_the_results": {"notes": ["Every transition is moved up by 1.03 eV, which makes the least direct gap 4.34 eV, as in HSE06. The band gap in HSE06 is 4.20 eV, and without phonons nothing is absorbed between the two.", "The transition across r²SCAN's least direct gap is weak: its Kane energy 2|p|²/m is 0.26 eV, as a mean over polarisations (0.10 across c and 0.57 along c). That is summed over the 2 transitions within about 0.03 eV of the lowest. The first transition at that point whose mean Kane energy is 1 eV or more lies 1.90 eV higher.", "Some polarisation reaches 1 per μm at 4.46 eV, and at 4.74 eV all of them do, a spread of 0.28 eV. By axis, it is first reached at 4.74 eV across c and 4.48 eV along c.", "Up to 11 eV, the mean ε₂, smoothed by 0.1 eV, has peaks of 4.2 at 7.7 eV and 4.2 at 9.6 eV.", "The order of its spins splits polarisations that the given structure makes alike, so the spread of the onsets is unsure, and the birefringence may owe something to that order.", "The onsets share the error of HSE06's gap. In our tests on crystals other than halides to which it gave 4 to 6 eV, HSE06 missed 14 measured band gaps by 0.4 eV on average, nearly always too narrow, and 28 edges of absorption by as much, either way."]}, "run_times": {"this_property": ["HSE06 single point with band energies (16 atoms, 36 k-points, bands at 4 k-points, spin-polarised): 99 s on 16 vCPUs (Intel Xeon).", "r²SCAN single point with independent-particle optics (16 atoms, 144 k-points, 164 bands, k·p interpolation between the k-points, spin-polarised): 56 s on 16 vCPUs (AMD EPYC).", "r²SCAN single point with independent-particle optics (16 atoms, 144 k-points, 1 k-point for the optics, 63 empty bands, spin-polarised): 59 s on 16 vCPUs (Intel Xeon).", "Together these used 57 vCPU-minutes."]}}